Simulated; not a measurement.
{"formula": "La2GeS5", "space_group": "P2_1/c", "property": "spin–orbit splittings at the band edges", "method": {"name": "r²SCAN with spin–orbit coupling", "program": "dft", "known_error": "In our tests on 11 semiconductors with no atom heavier than tellurium, r²SCAN's split-off energies were typically 5% under the measured ones (in Carrier and Wei, arXiv:cond-mat/0403409), while its gaps are usually too narrow, and its spin splittings have had only one test against measurement (Sakano et al., arXiv:1205.3005)."}, "notes": ["The bands, and so the gap, were made self-consistent with spin–orbit coupling, with no atom moved.", "The crystal has an inversion, which with time reversal keeps every level twofold, so no band's spins are split.", "Coordinates of k are in the reciprocal axes of the conventional cell.", "The remaining notes are on the crystal's structure and ground state.", "The gap in r²SCAN is typically 20 to 30% too narrow, by our tests."], "caution": "Some of these results are doubtful; see the notes after them.", "structure": {"cell": {"a": 7.697, "b": 12.791, "c": 7.961, "beta": 101.33}, "sites": [["La", "4e", 0.1594, 0.1667, 0.1333], ["La", "4e", 0.2394, 0.5933, 0.0423], ["Ge", "4e", 0.338, 0.6166, 0.5921], ["S", "4e", 0.1297, 0.7054, 0.6966], ["S", "4e", 0.1365, 0.1206, 0.4979], ["S", "4e", 0.1713, 0.5272, 0.3823], ["S", "4e", 0.4198, 0.0068, 0.2827], ["S", "4e", 0.4641, 0.2319, 0.9511]], "relaxed_in": "r²SCAN", "starting_structure": "a measured one from the Crystallography Open Database"}, "values": {"r²SCAN_gap_without_the_coupling_eV": 2.39, "r²SCAN_gap_with_the_coupling_eV": 2.38, "valence_top_at": "Γ", "conduction_bottom_at": "zone-boundary point k = (0.5, 0, 0)", "valence_spin_splitting_meV": 0, "valence_spin_splitting_coefficient_α_eV_Å": 0, "conduction_spin_splitting_meV": 0, "conduction_spin_splitting_coefficient_α_eV_Å": 0}, "ground_state": {"method": "r²SCAN", "program": "dft", "energy_above_hull_meV_per_atom": 0, "magnetic_order": "none"}, "notes_on_the_results": {"notes": ["Without the coupling, the valence edge at Γ has three levels within 217 meV. With it, the second pair of levels there lies 160 meV lower than the first, and the third 268 meV lower. The closest fit to one threefold level has a split-off energy of 125 meV. That doesn't count as a value, since without the coupling another level lies only 173 meV beyond them, and may be among those pairs.", "Without the coupling, the conduction edge isn't a threefold level that lies clear of the other bands, so it gets no split-off energy.", "The remaining notes are on the crystal's structure and ground state.", "Learned potentials relaxed some other structures of this formula and put them higher, and DFT didn't calculate them, so one may still be lower."]}, "run_times": {"this_property": ["r²SCAN+SOC single point with band energies (32 atoms, 12 k-points, with a search for the band edges over many further k-points): 62 s on 16 vCPUs (AMD EPYC)."]}}